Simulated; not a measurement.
{"material": "amorphous Si₁₃Se₈₇", "family": "selector and phase-change alloys", "design": {"base": "Se", "second": "Si", "second_percent": 13, "third": null, "third_percent": 0, "fourth": null, "fourth_percent": 0}, "nominal_atomic_percent": {"Se": 87.0, "Si": 13.0}, "method": "One cell of this glass, which learned potentials quenched from the melt and DFT then relaxed. One cell's values scatter about the glass's. The melts were cooled under a load, which was chosen to bring six trial glasses near their measured densities. So fast a quench leaves more disorder than a real glass has, and the composition may really crystallise or unmix. VASP then calculated the cells in r²SCAN+rVV10 at one k-point, without spin. A cell counts as relaxed if no force is over 0.15 eV/Å. A learned potential proposes how the ions follow a strain or a field, and directions in which it slides are pinned. That can leave one cell's modulus a fifth too high. The moduli are Voigt's averages, an upper bound. Neighbours are counted within 0.4 Å of the sum of their covalent radii but not across four-membered rings, and their means are over the atoms. The mean bond length averages each kind of bond's median. The formation energy is from the elements' crystals and molecules, whose runs had their own cutoff and k-meshes, with no correction. The electrons' responses are plain r²SCAN's. The spectrum is of independent electrons on a finer mesh, with the empty bands raised by HSE06's shift. Tauc's line is fitted where α is 100,000 to 400,000 per cm. The index is at 1550 nm, from that spectrum alone. The index leaves out the defects' absorption, below the Tauc gap or under 0.25 eV in r²SCAN. A nearly gapless cell's index can be a fifth from the others'.", "check_against_measurements": {"summary": "Against measurements on chalcogenide films and glasses, this method's mean error, and its root-mean-square error in a change, were: density 3% low and 4% (32 cases, and 1 with no value); Young's modulus 14% low and 20% (32 cases); index 7% high and 11% (18 cases); dielectric constant κ 4% high and 24% (8 cases, and 2 with no value); Tauc gap 22% low and 29% (27 cases). Over amorphous materials of all sorts, they were 1% high and 2% for 50 bond lengths, and 1% high and 13% for 53 coordination numbers. Between like materials the Tauc gap did no better than predicting no change. There were too few cases to judge dielectric constant κ. No formation energy or thermal conductivity was compared.", "properties": {"density": {"bar": "met", "least_change_taken_as_resolved": "10%"}, "Young's modulus": {"bar": "missed, with an error in a change of 20%, against a bar of 13% and 44% for predicting no change", "least_change_taken_as_resolved": "22%"}, "refractive index": {"bar": "missed, with an error in a change of 11%, against a bar of 3.5% and 22% for predicting no change", "least_change_taken_as_resolved": "13%"}, "mean bond length": {"bar": "missed, with an error in a change of 2.7% among films, against a bar of 2% and 22% for predicting no change", "least_change_taken_as_resolved": "4%"}, "mean coordination number": {"bar": "missed, with an error in a change of 13% (15% among films), against a bar of 10% and 69% for predicting no change", "least_change_taken_as_resolved": "17%"}}, "failed": {"Tauc gap, between like materials": "an error in a change of 29%, against a bar of 9% and 24% for predicting no change"}}, "atoms_in_the_cell": {"Se": 87, "Si": 13}, "density_g_per_cm3": 3.856, "youngs_modulus_gpa": 11.471, "mean_coordination": 2.26, "mean_bond_length_angstrom": 2.328, "formation_energy_ev_per_atom": -0.103, "bulk_modulus_gpa": 9.256, "shear_modulus_gpa": 4.434, "failures": [], "structure_from_the_learned_potential": {"cubic_cell_side_angstrom": 14.573, "positions_angstrom": {"Se": [[10.375, 9.946, 10.895], [11.093, 12.13, 2.346], [11.61, 6.07, 1.51], [3.163, 8.122, 13.038], [9.651, 9.752, 8.644], [6.105, 6.845, 4.928], [1.402, 1.276, 7.067], [11.744, 9.699, 13.912], [4.71, 4.904, 14.52], [3.466, 3.965, 8.159], [14.154, 14.175, 12.174], [1.831, 2.475, 1.269], [4.682, 10.935, 4.39], [1.319, 3.091, 8.542], [0.355, 7.508, 9.471], [2.288, 10.847, 6.958], [0.6, 6.132, 2.795], [12.677, 3.198, 7.141], [4.834, 1.121, 10.692], [5.656, 12.564, 8.829], [10.491, 3.736, 6.737], [8.684, 12.048, 12.87], [1.472, 10.279, 3.187], [13.609, 7.264, 4.116], [14.078, 10.412, 11.113], [1.231, 13.513, 2.248], [5.096, 5.522, 11.079], [7.945, 3.261, 9.336], [5.527, 14.112, 2.285], [8.643, 13.071, 7.299], [9.562, 9.177, 1.47], [6.433, 10.555, 9.974], [13.189, 1.631, 5.367], [14.552, 7.732, 13.959], [0.228, 8.171, 5.889], [3.232, 5.403, 6.33], [2.544, 2.83, 12.166], [0.398, 12.005, 7.803], [1.059, 5.663, 10.717], [2.066, 13.778, 4.512], [9.521, 1.629, 11.73], [3.112, 14.526, 8.06], [4.612, 9.169, 9.952], [10.888, 13.484, 6.878], [8.83, 3.713, 2.004], [0.834, 4.077, 3.917], [12.026, 2.752, 14.561], [11.559, 11.395, 5.933], [6.662, 2.358, 4.34], [6.61, 14.544, 9.598], [5.952, 0.786, 5.876], [7.538, 9.572, 2.677], [12.755, 11.935, 4.026], [7.433, 13.762, 13.772], [2.914, 1.43, 14.047], [7.705, 13.722, 1.585], [9.905, 7.706, 11.38], [9.844, 7.22, 4.538], [14.009, 6.558, 7.506], [10.235, 1.145, 3.132], [4.274, 8.238, 7.742], [4.4, 11.058, 0.652], [6.095, 2.085, 12.482], [0.711, 11.452, 14.24], [3.126, 4.042, 4.418], [6.55, 8.115, 13.727], [11.507, 8.383, 8.111], [9.593, 4.753, 13.032], [0.128, 0.894, 1.788], [2.617, 12.446, 11.031], [12.024, 2.598, 3.62], [6.689, 4.549, 7.838], [10.898, 12.92, 12.49], [13.9, 5.067, 12.178], [11.252, 14.296, 1.524], [4.096, 7.854, 2.061], [7.294, 13.475, 5.402], [12.314, 7.563, 12.871], [7.726, 6.667, 8.345], [11.013, 6.562, 9.543], [7.883, 5.877, 1.507], [12.672, 3.4, 10.91], [14.304, 0.064, 9.838], [10.619, 14.393, 10.705], [5.309, 1.85, 2.451], [7.568, 9.675, 6.347], [9.234, 2.044, 7.794]], "Si": [[9.708, 7.038, 2.266], [0.614, 12.148, 12.081], [7.84, 8.299, 4.55], [10.474, 4.335, 0.549], [2.51, 11.559, 4.798], [4.601, 3.803, 12.53], [3.666, 10.015, 2.576], [6.365, 7.826, 6.967], [1.551, 13.358, 9.239], [11.079, 3.096, 12.496], [4.921, 6.65, 13.029], [13.958, 9.818, 13.318], [4.592, 8.881, 0.071]]}}, "structure_relaxed_by_dft": {"cubic_cell_side_angstrom": 14.606, "positions_angstrom": {"Se": [[10.218, 9.999, 11.258], [11.068, 12.052, 2.293], [11.655, 5.844, 1.412], [3.192, 8.324, 13.11], [9.408, 9.882, 9.017], [6.09, 6.96, 5.032], [1.456, 1.38, 6.979], [11.94, 9.713, 14.145], [4.7, 4.983, 14.468], [3.369, 4.04, 8.428], [14.27, 14.252, 12.277], [2.147, 2.231, 1.163], [4.527, 11.049, 4.517], [1.192, 3.154, 8.508], [0.305, 7.464, 9.537], [1.955, 10.889, 6.968], [0.667, 5.382, 2.872], [12.654, 2.122, 7.424], [4.932, 1.271, 10.55], [5.636, 12.619, 8.977], [11.205, 3.832, 7.027], [8.596, 12.351, 13.075], [1.398, 10.331, 3.137], [13.703, 6.615, 4.134], [14.039, 10.501, 11.15], [1.015, 13.465, 2.218], [5.043, 5.767, 11.06], [8.02, 3.185, 8.793], [5.401, 14.322, 2.394], [8.648, 13.156, 7.285], [9.681, 9.036, 1.504], [6.42, 10.828, 10.429], [13.291, 1.399, 5.118], [0.102, 7.726, 13.891], [0.178, 7.874, 5.759], [3.251, 5.59, 6.666], [2.61, 2.885, 12.073], [0.186, 12.185, 7.872], [1.087, 5.566, 10.709], [1.738, 13.788, 4.527], [9.614, 1.546, 11.311], [3.071, 14.593, 8.027], [4.726, 9.295, 10.071], [10.864, 13.553, 6.694], [8.8, 3.57, 1.779], [1.372, 3.602, 4.225], [11.975, 2.545, 14.359], [11.477, 11.384, 5.896], [6.914, 2.469, 4.318], [6.644, 0.052, 9.422], [6.15, 1.072, 6.014], [7.567, 9.304, 2.571], [12.71, 11.819, 3.992], [7.622, 14.246, 14.042], [3.1, 1.358, 13.847], [7.593, 13.813, 1.782], [9.829, 7.753, 11.683], [9.849, 6.933, 4.481], [13.829, 6.65, 7.629], [10.093, 0.971, 3.097], [4.507, 8.843, 7.745], [4.467, 11.183, 0.763], [6.251, 2.369, 12.248], [0.87, 11.447, 14.221], [3.564, 4.221, 4.787], [6.561, 8.224, 13.802], [11.292, 8.567, 8.417], [9.605, 4.655, 12.887], [0.196, 0.92, 1.591], [2.609, 12.502, 10.964], [11.824, 2.492, 3.758], [6.451, 4.685, 7.983], [10.849, 13.016, 12.706], [13.948, 5.003, 12.157], [11.241, 14.243, 1.521], [4.064, 7.962, 2.108], [7.152, 13.6, 5.511], [12.414, 7.625, 12.976], [7.599, 6.72, 8.528], [10.901, 6.681, 9.748], [7.933, 5.773, 1.325], [12.678, 3.485, 10.769], [14.3, 0.117, 9.953], [10.754, 14.183, 10.693], [5.341, 2.052, 2.59], [7.908, 9.666, 6.292], [9.179, 2.617, 6.826]], "Si": [[9.766, 6.85, 2.192], [0.641, 12.195, 12.086], [7.949, 8.205, 4.535], [10.475, 4.177, 0.36], [2.313, 11.611, 4.831], [4.626, 3.957, 12.436], [3.631, 10.123, 2.641], [6.497, 8.002, 7.02], [1.487, 13.471, 9.24], [11.078, 2.999, 12.293], [4.908, 6.801, 13.057], [14.086, 9.831, 13.344], [4.621, 9.012, 0.143]]}}, "run_times": ["melt and quench on a learned NEP in LAMMPS, and an anneal on PET-MAD-S 1.6, 6 runs (100 atoms): 997 to 1,093 s each on 4 vCPUs (AMD EPYC).", "r²SCAN+rVV10 relaxation in VASP, 6 runs (100 atoms): 405 to 2,034 s each on 16 vCPUs (AMD EPYC, Intel Xeon).", "r²SCAN response to a field in VASP, 4 runs (100 atoms): 1,431 to 2,639 s each on 16 vCPUs (AMD EPYC, Intel Xeon).", "r²SCAN+rVV10 force constants in VASP, 4 runs (100 atoms): 411 to 776 s each on 16 vCPUs (AMD EPYC, Intel Xeon).", "r²SCAN+rVV10 elastic constants in VASP, 6 runs (100 atoms): 743 to 1,345 s each on 16 vCPUs (AMD EPYC, Intel Xeon).", "HSE06 levels in VASP, 4 runs (100 atoms): 155 to 284 s each on 16 vCPUs (AMD EPYC, Intel Xeon).", "r²SCAN optical spectrum in VASP, 4 runs (100 atoms): 362 to 965 s each on 16 vCPUs (AMD EPYC, Intel Xeon)."]}